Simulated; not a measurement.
{"formula": "RbRh3S5", "space_group": "C2/m", "property": "refractive index and optical absorption", "method": {"name": "r²SCAN by independent particles, moved to HSE06's gap, without excitons, local fields, phonons or spin–orbit coupling", "program": "dft"}, "notes": ["The onsets share the error of HSE06's gap. In our tests on 13 compounds of Ru, Rh or Os without moments, to which it gave under 2.3 eV, HSE06's gap was always wider than the measured one, by 0.35 eV on average.", "Coordinates of k are in the reciprocal axes of the conventional cell."], "caution": "Some of these results are doubtful; see the notes after them.", "values": {"refractive_index_at_long_wavelengths": 3.47, "electronic_permittivity": 12.1, "refractive_index_at_589_nm": 4.44, "refractive_index_at_589_nm_by_polarisation": {"at 22° from a": 4.0, "at 12° from c": 4.4, "along b": 4.92}, "birefringence_at_long_wavelengths": 0.313, "birefringence_at_589_nm": 0.922, "abbe_number": null, "onset_of_direct_absorption_at_1_per_μm_eV": 1.56, "onset_above_band_gap_eV": 0.41, "onset_of_direct_absorption_at_10_per_μm_eV": 1.78, "direct_absorption_at_589_nm_per_μm": 28, "efficiency_of_an_ideal_solar_cell_0.5_μm_thick_by_direct_absorption_percent": 21.0}, "structure": {"cell": {"a": 19.154, "b": 3.554, "c": 12.262, "beta": 123.3}, "sites": [["Rb", "4i", 0.2471, 0, 0.3301], ["Rh", "2a", 0, 0, 0], ["Rh", "2c", 0, 0, 0.5], ["Rh", "4i", 0.3383, 0, 0.1141], ["Rh", "4i", 0.4812, 0, 0.7286], ["S", "4i", 0.0701, 0, 0.8888], ["S", "4i", 0.0898, 0, 0.4156], ["S", "4i", 0.2424, 0, 0.8893], ["S", "4i", 0.4198, 0, 0.8524], ["S", "4i", 0.4314, 0, 0.3517]], "relaxed_in": "r²SCAN", "starting_structure": "a guess, made by putting other elements into another crystal's structure, and relaxing or resizing it with learned potentials"}, "ground_state": {"method": "r²SCAN", "program": "dft", "energy_above_hull_meV_per_atom": 0, "magnetic_order": "none"}, "notes_on_the_results": {"notes": ["The shift to HSE06's gap, of 0.80 eV, is probably set by d or f levels. It would then be false for the other transitions, and this spectrum far from the real one.", "Every transition is moved up by 0.80 eV, which makes the least direct gap 1.55 eV, as in HSE06. The band gap in HSE06 is 1.16 eV, and without phonons nothing is absorbed between the two.", "The transition across r²SCAN's least direct gap, at a point near k = (0.22, 0.3, −0.57), is weak: its Kane energy 2|p|²/m is 0.04 eV, as a mean over polarisations. The first transition at that point whose mean Kane energy is 1 eV or more lies 2.55 eV higher.", "The polarisations' onsets lie close together: their spread, from where one reaches 1 per μm to where all do, is 0.07 eV.", "Up to 9 eV, the mean ε₂, smoothed by 0.1 eV, has a peak of 14 at 2.6 eV.", "Light of 589 nm lies above the direct gap, so the index there is the real part of a complex one, which we haven't tested and which can change fast with the wavelength. The mean index doesn't rise from 656 nm to 486, where it is 4.42 and 3.88, so it has no Abbe number.", "Sunlight (AM1.5G) offers 42.2 mA/cm² above the band gap of 1.16 eV, of which a film 500 nm thick on a mirror, with no reflection at its front, absorbs 26.8 by direct transitions. With only the radiative loss of a perfect absorber with that gap, a film's efficiency would be 21.0%. With so indirect a gap a real film also absorbs with a phonon's help, as silicon does, and could be far more efficient. That is as uncertain as the absorption near the edge.", "The shift exceeds the gap that it corrects, so the strength of the absorption near the edge is uncertain.", "The remaining notes are on the crystal's structure and ground state.", "In r²SCAN, a gap as narrow as this crystal's is often half the real one, or less."], "on_the_method": {"known_error": "In our test on pyrite, in which so large a shift was set by d levels, this method put the edge of absorption over 1 eV too high."}}, "run_times": {"this_property": ["HSE06 single point with band energies, 2 runs (18 atoms, 48 k-points): 22 s (bands at 1 k-point) and 33 s (bands at 8 k-points) on 16 vCPUs (AMD EPYC).", "r²SCAN single point with independent-particle optics (18 atoms, 120 k-points, 60-point k-mesh for the optics, 188 bands, k·p interpolation between the k-points): 53 s on 16 vCPUs (AMD EPYC).", "r²SCAN single point with independent-particle optics (18 atoms, 120 k-points, 1 k-point for the optics, 56 empty bands): 29 s on 16 vCPUs (Intel Xeon).", "Together these used 37 vCPU-minutes."]}}